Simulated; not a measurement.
{"formula": "Sr4Bi2O", "space_group": "I4/mmm", "property": "a calculation that gave no result", "of": {"calculation": "a search for hops corrected by DFT", "settings": {"ion": "O", "by": "interstitial", "directions": 1}}, "method": {"name": "a search for hops corrected by DFT, for the crystal as relaxed in r²SCAN+rVV10", "program": "UPET 0.3.1, and the DFT code"}, "notes": ["The remaining notes are on the crystal's structure and ground state.", "Without spin–orbit coupling, the gap in r²SCAN+rVV10 of a compound of Pb, Bi or Po can be far wider than the real one, as it is in PbTe and Bi₂Te₃.", "With spin–orbit coupling a gap in r²SCAN+rVV10 is usually too narrow, so it needn't be nearer the real one than the gap without."], "structure": {"cell": {"a": 5, "c": 17.445}, "sites": [["Sr", "4c", 0, 0.5, 0], ["Sr", "4e", 0, 0, 0.1668], ["Bi", "4e", 0, 0, 0.361], ["O", "2a", 0, 0, 0]], "relaxed_in": "r²SCAN+rVV10", "starting_structure": "a calculated one from the Open Quantum Materials Database"}, "ground_state": {"method": "r²SCAN+rVV10", "program": "dft", "energy_above_hull_meV_per_atom": 0, "magnetic_order": "none"}, "notes_on_the_results": {"notes": ["No barrier is given for interstitial O, since DFT moves the interstitial's atoms so far from the learned potential's places that it may be another one. The search ran in the learned potential PET-MAD, in a supercell of 63 atoms that repeats every 13.7 Å, with the crystal's lattice held. The interstitial is made by adding O²⁻, against a uniform background charge. As the potential relaxes it in this supercell, without DFT, the interstitial can rest in several forms. Form A is at (0.50, 0.50, 0.03), with 1 Bi at 2.22 Å and 4 Sr at 2.46 Å. Form B, which is 0.07 eV higher, is at (0.00, 0.34, 0.37), with 1 Bi at 2.24 Å and 3 Sr at 2.42 Å. Form C, which is 0.13 eV higher, is at (0.23, 0.23, 0.41), with 1 Bi at 2.19 Å and 3 Sr at 2.36 Å. Form D, which is 0.30 eV higher, is at (0.00, 0.50, 0.25), with 4 Sr at 2.38 Å and 4 Bi at 3.40 Å. In r²SCAN+rVV10, form D is the lowest, and form C is 0.92 eV higher, form A is 1.37 eV higher and form B is 1.40 eV higher. As DFT relaxed form B, an atom moved 0.8 Å, so its energy may be another form's. As DFT relaxed form C, an atom moved 1.6 Å, so its energy may be another form's. Energies are counted from the interstitial's lowest form, and the potential's values, in the same supercell, are in brackets. Those values, all of the potential's other figures below and the lengths of the hops come from structures that the potential relaxed and DFT didn't. The potential's figures are counted from its own lowest form, which it puts 0.30 eV below the one that is lowest in r²SCAN+rVV10. The interstitial's hop calculated in r²SCAN+rVV10 is one from form B to form B, of 1.57 Å along a, with its saddle at 1.64 eV (0.58). DFT's steps broke off before they had settled the saddle at 1.64 eV, so that energy is only the last step's, and is no result. For the lowest interstitial, DFT's energy is that of a structure which the potential relaxed and DFT didn't. The potential's own energies, on structures that it relaxed and DFT didn't, give 0.58 eV in this supercell. Taken as they stand, DFT's give a path in the ab plane at 1.64 eV. That figure comes from a run that broke down, so it is no result. The path also needs 1 other kind of hop, with a lower saddle, which only the potential calculated. The potential's own figures are also in doubt, since the interstitial's forms shift against each other by 0.53 eV between supercells of 63 and 252 atoms. Within one search, any second potential only recalculates the energies, with no atom moved, and its figures aren't given here."]}, "run_times": {"this_calculation": ["The learned potential PET-MAD, relaxations and nudged elastic bands for an interstitial's hops, then single points of the smaller cell in PET-OMat (64 atoms, at least 7 paths, minima and saddles relaxed again with 253 atoms): 13 min on 16 vCPUs (Intel Xeon).", "The learned potential PET-MAD, finite-difference Hessian to precondition DFT's steps, 5 runs (64 atoms): 45 to 50 s each on 4 vCPUs (AMD EPYC), summing to 3.9 min.", "r²SCAN+rVV10 single point, 35 runs (64 atoms, 1 k-point, charged cell): 13 to 22 s each on 16 vCPUs (AMD EPYC), summing to 9.5 min.", "Together these used 6.1 vCPU-hours."]}}